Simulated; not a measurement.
{"property": "XPS core-level shifts at a defect", "host": "Hf₀.₅Zr₀.₅O₂ in hafnia's polar orthorhombic form, with Hf and Zr in alternate (001) planes", "formula": "HfZrO4", "space_group": "Pc", "defect": "Sb on a site of Hf", "symbol": "Sb_Hf(-1)", "charge": -1, "series": ["Core-level shifts of Sb in Hf₀.₅Zr₀.₅O₂ in hafnia's polar orthorhombic form, with Hf and Zr in alternate (001) planes", "Core-level shifts of the host's atoms around a guest on a site of Hf in Hf₀.₅Zr₀.₅O₂ in hafnia's polar orthorhombic form, with Hf and Zr in alternate (001) planes"], "method": "Every value is calculated by DFT, and not measured, in the plane-wave PAW program VASP 6.6.1. The cell has 144 sites, on a lattice from r²SCAN in our DFT code, with one mean-value k-point, a cutoff of 410 eV and the PAW files Hf_sv_GW, O, Sb_d_GW and Zr_sv. The start is the lowest state of this charge in an earlier search of many sites, shapes and spins, in r²SCAN and HSE06. Its relaxation is in the meta-GGA r²SCAN, as a closed shell. That state's bonds, charges and core levels are used to choose at most three atoms, within 5.5 Å of the defect. On that structure, r²SCAN, the screened hybrid HSE06 and the GGA PBEsol give each one's binding energy as the difference of two total energies (ΔSCF), without and with a whole core hole. Its electron leaves the cell, the valence electrons relax, and the atoms and the other core electrons are held. The hole has no spin, and there is no spin–orbit coupling. Such an energy holds a constant of the PAW file, so only its shift is given, from a reference in the same supercell. Our own code aligns each cell with the perfect one by its far atoms' core levels, and takes out the potential of a charged defect's images, as Kumagai and Oba's point charges (Phys. Rev. B 89, 195205) in the crystal's calculated static permittivity. Bader charges are from critic2, with the smooth valence density summed in the whole density's basins, so they can differ from all-electron ones. The warm-ups start from neutral atoms' density, which in a charged cell draws a harmless warning from VASP's mixer (BRMIX).", "definitions": "A positive shift is to a higher binding energy. It's that between two peaks of one sample, with one Fermi level, in the limit of few defects. A defect that moves the Fermi level also moves all the peaks together, which isn't counted. A charged defect's own potential is counted, with no screening by free carriers or by a nearby defect of the other sign. The initial-state part is from the Kohn–Sham core level in the ground state, and the screening part is the rest, which is negative where the electrons screen the hole better than at the reference. The final state is the one that an SCF with a closed shell reached, and there are no satellites, widths or intensities. Few atoms lie beside a dilute defect, so a shift doesn't show that its peak could be seen. A small v is a vacancy.", "lab_check": "This method missed its lab check, whose mark was a mean miss of 25%. On 36 shifts of a host's atom with one or two known bonds changed, r²SCAN's mean miss was 0.63 eV, or 56% of the measured shifts' mean size (59% in HSE06 and 52% in PBEsol). Of the 34 that were measured at 0.3 eV or more, it gave 33 the right sign and 1 almost no shift, but it gave the smaller shift of Si–H in silicon the wrong sign. All are lines of O, C, Si, Ge or As, so no metal's line was checked, and none was measured at a lone defect in a bulk crystal. They are of the same bond at a surface, at an interface or in a film, where its strain, screening and charge differ. Our shift was too large in 13 of the 14 where our defect was charged (mostly O–H), and too small in 15 of the 22 where it was neutral. On 6 shifts between two forms of a guest, mostly in heavily doped or implanted samples, r²SCAN's mean miss was 2.55 eV (89%), with every sign right. Most of that miss is from two shifts in SiO₂ between forms of opposite charge, which it made about 2.5 times too large.", "known_error": "In our tests in r²SCAN, a cell about twice as large moved 35 shifts at 16 charged defects by a mean 0.02 eV (1.5% of their mean size) and at most 0.08, and 12 shifts at 6 neutral ones by a mean 0.04 eV (6%) and at most 0.15, at a deep defect in silicon. A cutoff of 600 eV with harder PAW files for the light elements moved 20 shifts by a mean 0.01 eV (0.7%). Like atoms' core levels in the perfect cells differ by up to 0.04 eV, and mostly by under 0.01, so a shift of under 0.1 eV means little. Searching 47 defects again, with three times the random moves, found a state that was over 0.1 eV lower at 5 of their 154 stable charges (3%), all in oxides.", "lines": [{"line": "Sb 3d", "atom": "Sb1", "which": "the defect's own Sb", "neighbours_in_r²SCAN": "7 O at 2.07 to 2.63 Å", "Bader_charge_in_r²SCAN_e": 2.07, "against": "the line of Sb_Hf(+1) in the same crystal", "shift_eV": {"r²SCAN": -1.82, "HSE06": -1.82, "PBEsol": -1.62}, "agreement_between_methods": "The three methods agree on the sign. They span 0.20 eV, or 11% of their mean size.", "parts_in_r²SCAN_eV": {"initial_state": -1.94, "screening": 0.12}, "alignment_and_images_included_in_r²SCAN_eV": -0.27, "reference_sites_in_r²SCAN": [{"neighbours": "6 O at 1.96 to 2.11 Å", "Bader_charge_e": 3.0}]}, {"line": "O 1s", "atom": "O5", "which": "the O whose bonds the defect changes most, or one of several such, which is on or near a site of its own, 2.3 Å from the nearest part of the defect", "neighbours_in_r²SCAN": "2 Zr at 2.12 to 2.16 Å, 1 Hf at 2.20 Å and 1 Sb at 2.32 Å", "Bader_charge_in_r²SCAN_e": -1.32, "against": "the line of O on the same kind of site in the perfect crystal", "shift_eV": {"r²SCAN": -0.54, "HSE06": -0.58}, "shift_from_the_mean_line_of_all_its_sites_eV": {"r²SCAN": -0.33, "HSE06": -0.34}, "no_value": {"PBEsol": "With the core hole, the electrons didn't pass our tests of convergence."}, "agreement_between_methods": "The two methods agree on the sign. They span 0.04 eV, or 7% of their mean size.", "parts_in_r²SCAN_eV": {"initial_state": -0.3, "screening": -0.24}, "alignment_and_images_included_in_r²SCAN_eV": -0.13, "reference_sites_in_r²SCAN": [{"is_this_atom's": true, "share": 0.25, "neighbours": "2 Hf at 2.12 to 2.24 Å and 2 Zr at 2.15 to 2.26 Å", "Bader_charge_e": -1.34, "shift_from_the_mean_eV": 0.21}, {"share": 0.25, "neighbours": "2 Hf at 2.13 to 2.25 Å and 2 Zr at 2.13 to 2.26 Å", "Bader_charge_e": -1.34, "shift_from_the_mean_eV": 0.23}, {"share": 0.25, "neighbours": "2 Hf at 2.04 to 2.13 Å and 1 Zr at 2.17 Å", "Bader_charge_e": -1.32, "shift_from_the_mean_eV": -0.22}, {"share": 0.25, "neighbours": "2 Zr at 2.04 to 2.16 Å and 1 Hf at 2.13 Å", "Bader_charge_e": -1.32, "shift_from_the_mean_eV": -0.22}]}, {"line": "O 1s", "atom": "O7", "which": "of the O at and around the defect, the one with the largest initial-state shift, which is on or near a site of its own, 2.6 Å from the nearest part of the defect", "neighbours_in_r²SCAN": "2 Zr at 2.09 to 2.20 Å, 1 Hf at 2.10 Å and 1 Sb at 2.56 Å", "Bader_charge_in_r²SCAN_e": -1.33, "against": "the line of O on the same kind of site in the perfect crystal", "shift_eV": {"r²SCAN": -0.77, "HSE06": -0.8, "PBEsol": -0.7}, "shift_from_the_mean_line_of_all_its_sites_eV": {"r²SCAN": -0.54, "HSE06": -0.56, "PBEsol": -0.47}, "agreement_between_methods": "The three methods agree on the sign. They span 0.10 eV, or 13% of their mean size.", "parts_in_r²SCAN_eV": {"initial_state": -0.57, "screening": -0.2}, "alignment_and_images_included_in_r²SCAN_eV": -0.13, "reference_sites_in_r²SCAN": [{"share": 0.25, "neighbours": "2 Hf at 2.12 to 2.24 Å and 2 Zr at 2.15 to 2.26 Å", "Bader_charge_e": -1.34, "shift_from_the_mean_eV": 0.21}, {"is_this_atom's": true, "share": 0.25, "neighbours": "2 Hf at 2.13 to 2.25 Å and 2 Zr at 2.13 to 2.26 Å", "Bader_charge_e": -1.34, "shift_from_the_mean_eV": 0.23}, {"share": 0.25, "neighbours": "2 Hf at 2.04 to 2.13 Å and 1 Zr at 2.17 Å", "Bader_charge_e": -1.32, "shift_from_the_mean_eV": -0.22}, {"share": 0.25, "neighbours": "2 Zr at 2.04 to 2.16 Å and 1 Hf at 2.13 Å", "Bader_charge_e": -1.32, "shift_from_the_mean_eV": -0.22}]}], "structure_in_r²SCAN": {"shape": "One Sb lies on a 7-fold site of Hf, with 7 O at 2.07 to 2.63 Å.", "largest_force_eV_per_Å": 0.04, "triplet_above_the_closed_shell_at_this_structure_and_k_point_eV": 3.04, "nearest_and_most_shifted_atoms": {"columns": "atom, x, y and z (Å from the defect's middle), Bader charge (e), and initial-state shift (eV; Hf 4f, O 1s, Sb 3d and Zr 3d) from its own site in the perfect crystal, or for one of the defect's own atoms from its reference", "rows": ["Sb1 0.000 0.000 0.000 +2.07 -1.94", "O2 -0.886 1.728 -0.723 -1.32 -0.01", "O3 0.524 0.867 1.819 -1.33 +0.22", "O4 1.792 0.880 -0.789 -1.33 +0.04", "O5 -1.513 -1.200 1.292 -1.32 -0.30", "O6 1.289 -1.575 1.277 -1.32 -0.24", "O7 1.235 -1.727 -1.432 -1.33 -0.57", "O8 -1.773 -1.328 -1.423 -1.30 -0.45", "O9 -2.130 1.553 1.753 -1.33 -0.11", "Zr10 2.303 -0.171 2.505 +2.66 -0.14", "O11 0.500 0.830 -3.293 -1.32 -0.12", "Zr12 2.294 -0.193 -2.597 +2.67 -0.16", "Zr13 -0.356 -2.510 2.485 +2.66 -0.16", "Zr14 -0.347 -2.503 -2.554 +2.67 -0.21", "Zr15 -0.380 2.572 2.500 +2.67 -0.09", "Hf16 2.626 -2.502 -0.065 +2.65 -0.29", "Hf17 -2.676 -2.521 -0.031 +2.65 -0.28", "Zr18 -2.998 -0.170 -2.594 +2.66 -0.26", "O19 1.760 -4.266 -0.694 -1.32 -0.23"]}, "references": {"Sb_Hf(+1)": "One Sb lies on a 7-fold site of Hf, with 6 O at 1.96 to 2.11 Å."}, "primitive_cell_Å": ["0.0000 5.0511 0.0000", "-0.0077 0.0000 5.0781", "5.2654 0.0000 -0.0080"], "supercell_matrix": [[-2, 1, -1], [1, -2, -1], [-1, -2, 1]], "nearest_image_Å": 12.5}, "run_times": ["r²SCAN relaxation in VASP, with core levels and a triplet's single point, 2 runs (144 atoms): 1,773 to 1,823 s each on 16 vCPUs (AMD EPYC).", "r²SCAN relaxation of the perfect cell in VASP, with core levels (144 atoms): 748 s on 16 vCPUs (AMD EPYC).", "r²SCAN single point in VASP, and its Bader charges in critic2, 3 runs (144 atoms): 243 to 262 s each on 16 vCPUs (AMD EPYC, Intel Xeon).", "r²SCAN single points without a core hole and with each, in VASP, from a semilocal warm-up, 3 runs (144 atoms): 415 to 1,071 s each on 16 vCPUs (AMD EPYC).", "HSE06 single point without a core hole, in VASP, from a semilocal warm-up, 3 runs (144 atoms): 1,260 to 1,909 s each on 16 vCPUs (AMD EPYC, Intel Xeon).", "HSE06 single point with a core hole, in VASP, from a semilocal warm-up, 8 runs (144 atoms): 953 to 2,319 s each on 16 vCPUs (AMD EPYC, Intel Xeon).", "PBEsol single points without a core hole and with each, in VASP, from a semilocal warm-up, 3 runs (144 atoms): 282 to 1,153 s each on 16 vCPUs (AMD EPYC).", "PBEsol single point without a core hole, in VASP, from a semilocal warm-up (144 atoms): 122 s on 16 vCPUs (AMD EPYC)."]}